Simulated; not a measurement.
{"formula": "Yb2O2(CO3)", "space_group": "Cmcm", "property": "orbital make-up of the electronic states", "method": {"name": "r²SCAN, with Löwdin's projections of the states", "program": "our DFT code", "known_error": "In our tests on 61 crystals, our DFT code and VASP agreed within 0.05 eV on a centre and 1 point on a share nine times in ten, but another choice of orbitals often changes a share by 10 to 60% of itself, and typically moves a centre by 0.1 eV, or by 0.3 for an early metal's d and 0.7 for a metal's p."}, "notes": ["Our DFT code projects the states on free atoms' orbitals, made orthogonal by Löwdin's method, and our own script averages over energy, so counts and shares are approximate.", "A shell's centre is the mean energy of the middle 80% of its filled states, over all its element's atoms, and its marks are the means around their 10% and 90% points. Its count includes its share of the bonds, so a formally empty shell has one too.", "What a shell has below the lowest energy that is counted, as in the 2s bands of N, O and F, is left out, so its count can be short.", "Energies are from the valence-band top, and states are counted down to −12 eV. A shell may have gaps between its marks, so its centre is a mean and needn't be a level. Weight in a distant band can pull a mark far out, and the centre too.", "The shares of the highest filled and the lowest empty state are means over any states that are degenerate with them. Those within 0.3 eV can differ, since a flatter band nearby can outweigh that state.", "The rest of the states lies in shells that aren't named, such as most elements' outer s, or in no orbital, as between the atoms. Most metals' empty p shells aren't projected on, so their neighbours' counts and shares take in part of that weight.", "The d shell of Yb is wide enough to take in part of the neighbours' states, so its weight in the filled states can be too high.", "These states are calculated without spin–orbit coupling, which would split Yb 4f.", "The remaining notes are on the crystal's structure and ground state.", "r²SCAN binds trivalent Yb too weakly, by about 0.6 eV for each Yb atom beyond its usual error, and divalent YbCl₂ by 0.4, in our tests against measurement. It also puts Yb's filled 4f levels too high, which narrows the gap of a compound of divalent Yb or closes it.", "Beside the open 4f shell of trivalent Ce, Eu or Yb, the gap in r²SCAN usually opens at the 4f levels, and was 4 to 8 times too narrow in our tests on five oxides.", "r²SCAN can choose the wrong magnetic order, or give one to a crystal that really has none."], "values": {"filled_shells": {"Yb 5d": {"electrons_per_atom": 1.2, "centre_eV": -3.31, "lower_mark_eV": -7.5, "upper_mark_eV": -1.3}, "Yb 4f": {"electrons_per_atom": 13.1, "centre_eV": -1.42, "lower_mark_eV": -2.5, "upper_mark_eV": -0.4}, "C 2p": {"electrons_per_atom": 1.4, "centre_eV": -7.05, "lower_mark_eV": -7.7, "upper_mark_eV": -5.6}, "O 2p": {"electrons_per_atom": 4.8, "centre_eV": -3.14, "lower_mark_eV": -7.6, "upper_mark_eV": -0.9}}, "shares_within_0.3_eV_of_the_valence_band_top_percent": {"Yb 4f": 70, "O 2p": 27, "Yb 5d": 1, "the rest": 1}, "shares_within_0.3_eV_of_the_conduction_band_bottom_percent": {"Yb 4f": 89, "O 2p": 9, "Yb 5d": 1, "the rest": 1}, "shares_of_the_highest_filled_state_percent": {"Yb 4f": 64, "O 2p": 33, "the rest": 3}, "shares_of_the_lowest_empty_state_percent": {"Yb 4f": 96, "O 2p": 3, "the rest": 1}}, "structure": {"cell": {"a": 3.725, "b": 6.731, "c": 14.812}, "sites": [["Yb", "8f", 0, 0.1666, 0.0928], ["C", "4c", 0, 0.4251, 0.25], ["O", "4c", 0, 0.2367, 0.25], ["O", "8f", 0, 0.1635, 0.5572], ["O", "8f", 0, 0.4864, 0.673]], "relaxed_in": "r²SCAN", "starting_structure": "a guess, made by putting other elements into another crystal's structure, and relaxing or resizing it with learned potentials"}, "ground_state": {"method": "r²SCAN", "program": "our DFT code", "energy_above_hull_meV_per_atom": 0, "magnetic_order": "antiferromagnetic"}, "run_times": {"this_property": ["Our DFT code, r²SCAN single point with density of states (16 atoms, 243 k-points, 1,156-point k-mesh for the density of states, spin-polarised): 70 s on 16 vCPUs (AMD EPYC)."]}}